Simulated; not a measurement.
{"material": "amorphous Ga₀.₆Ge₀.₄O₁.₇ on 4H-SiC", "family": "amorphous insulators on GaN and silicon carbide", "design": {"channel": "4H-SiC", "host": "Ga", "guest": "Ge", "share": 0.4, "nitrogen": 0}, "what": "one cell of amorphous Ga₀.₆Ge₀.₄O₁.₇", "formula": "Ga26Ge17O73", "method": "Quenched from the melt with the learned potential PET-MAD, which also gave the vibrations, and relaxed with its cell in r²SCAN (our DFT code). The gap with vibrations is from one snapshot, so its difference from the gap at rest is noisy. A gap is at Γ. It passes over one filled level for every 20 anions, and up to as many empty ones that are spread over fewer than ten atoms. The optical permittivity is from r²SCAN in VASP.", "check_against_measurements": {"summary": "Barriers for holes were compared with 18 photoemission values from three groups, mostly of simple oxides on GaN. A change of insulator within one group's values was 0.63 eV off, against 1.03 eV for predicting no change, but among the metal oxides alone it was hardly better than predicting no change. Barriers for electrons failed the same check (1.6 eV off, no better than no change), and oxynitrides, the interface's own dipole and the other properties are unchecked.", "properties": {"barrier for holes": {"bar": "missed, with an error in a change of 0.63 eV, where 0.5 was allowed and predicting no change gives 1.03", "least_change_taken_as_resolved": "0.65 eV"}}, "failed": {"barrier for electrons": "an error in a change of 1.63 eV, against a bar of 0.50 and 1.60 for predicting no change"}}, "known_limit": "Against 12 measured cases on GaN and SiC, ten of this method's conduction edges were within about 0.8 eV, as often high as low. MgO's was about 3 eV too low, and that of an oxide of Al and Ti 1.5 eV too high. So a change in the barrier for electrons between insulators was no better than predicting none.", "caveats": ["By our own rule, a cell is partly crystallised if its cations' strongest Bragg peak is over half a perfect crystal's. Glassy ones have 0.15 to 0.4 of it, and some lie between.", "The hybrid's gaps of these glasses can miss those of real films by about 2 eV either way. Silica's is 9.9 eV against a measured 8.9 (Afanas'ev and Stesmans, 2000), and MgO's barriers on GaN are 2.3 eV for holes and 0.1 for electrons, against a measured 1.2 and 2.8 (Supardan and colleagues, 2019)."], "quench_ps": 13.8, "partly_crystallised": false, "density_g_cm3": 4.278, "optical_permittivity_zz": 2.936, "gap_ev": {"r2scan": 2.962, "hse06": 4.137, "dielectric_dependent_pbe0": 5.816, "dielectric_dependent_pbe0_with_vibrations": 5.537}, "cations": {"Ga": {"anions_around": 4.269, "median_bond_angstrom": 1.87}, "Ge": {"anions_around": 4.059, "median_bond_angstrom": 1.747}}, "largest_force_left_ev_angstrom": 0.035, "structure_from_learned_potential": {"lattice_angstrom": [[11.822, 0.0, 0.0], [0.0, 11.822, 0.0], [0.0, 0.0, 11.822]], "sites_fractional": [["O", 0.6287, 0.8566, 0.3116], ["O", 0.4653, 0.8806, 0.0449], ["O", 0.9604, 0.8196, 0.5753], ["O", 0.3272, 0.4476, 0.4293], ["O", 0.9992, 0.5521, 0.8796], ["O", 0.7925, 0.6762, 0.205], ["O", 0.1314, 0.925, 0.1065], ["Ge", 0.723, 0.5573, 0.7173], ["O", 0.9523, 0.0341, 0.4504], ["O", 0.981, 0.2855, 0.6942], ["O", 0.5589, 0.0872, 0.17], ["O", 0.9516, 0.2862, 0.1471], ["O", 0.5793, 0.2803, 0.931], ["O", 0.7787, 0.216, 0.8069], ["Ga", 0.4357, 0.3396, 0.4257], ["O", 0.0585, 0.5071, 0.6831], ["Ge", 0.0572, 0.5322, 0.5329], ["Ga", 0.9494, 0.4235, 0.7756], ["O", 0.5905, 0.2964, 0.4476], ["O", 0.2515, 0.5522, 0.8753], ["O", 0.3638, 0.2103, 0.3841], ["Ge", 0.9125, 0.0106, 0.3102], ["Ge", 0.4472, 0.1766, 0.6687], ["Ga", 0.4963, 0.0397, 0.0402], ["Ge", 0.0483, 0.369, 0.2279], ["O", 0.4479, 0.4611, 0.8305], ["Ga", 0.7721, 0.9618, 0.9565], ["O", 0.7322, 0.7428, 0.4528], ["O", 0.9292, 0.5844, 0.4911], ["Ga", 0.6516, 0.1631, 0.5115], ["Ga", 0.7281, 0.5872, 0.0158], ["Ga", 0.956, 0.2079, 0.9984], ["O", 0.506, 0.4165, 0.2878], ["O", 0.4343, 0.7016, 0.7531], ["Ge", 0.2705, 0.2193, 0.2754], ["O", 0.9775, 0.481, 0.2862], ["Ga", 0.8331, 0.5177, 0.2419], ["O", 0.4163, 0.6669, 0.4995], ["O", 0.7647, 0.3559, 0.2557], ["O", 0.7848, 0.8932, 0.8247], ["Ge", 0.1882, 0.8485, 0.7624], ["O", 0.965, 0.3423, 0.9175], ["Ga", 0.8581, 0.7094, 0.5373], ["O", 0.3107, 0.8916, 0.8282], ["O", 0.9611, 0.7638, 0.045], ["Ga", 0.6527, 0.883, 0.4747], ["O", 0.5993, 0.4962, 0.0581], ["O", 0.2529, 0.3324, 0.9365], ["O", 0.7856, 0.6931, 0.6869], ["Ge", 0.3865, 0.602, 0.8465], ["Ga", 0.6394, 0.0082, 0.2685], ["Ga", 0.5748, 0.4299, 0.9183], ["Ga", 0.5449, 0.7445, 0.0662], ["O", 0.9425, 0.0521, 0.6868], ["O", 0.2065, 0.3293, 0.71], ["O", 0.906, 0.868, 0.2888], ["O", 0.5857, 0.824, 0.6136], ["Ge", 0.1039, 0.299, 0.608], ["O", 0.7654, 0.9381, 0.5845], ["O", 0.2385, 0.0816, 0.2319], ["Ga", 0.8522, 0.193, 0.6758], ["Ga", 0.6717, 0.6979, 0.3072], ["O", 0.3883, 0.2398, 0.7935], ["O", 0.1539, 0.9415, 0.6508], ["O", 0.2066, 0.7499, 0.9891], ["O", 0.6013, 0.557, 0.6378], ["Ga", 0.0193, 0.0321, 0.8239], ["Ga", 0.51, 0.6839, 0.6202], ["O", 0.6827, 0.7312, 0.0022], ["O", 0.3523, 0.069, 0.6345], ["O", 0.3187, 0.2913, 0.1563], ["O", 0.1749, 0.612, 0.4947], ["O", 0.71, 0.5415, 0.3432], ["Ge", 0.2673, 0.3965, 0.0663], ["O", 0.5398, 0.6654, 0.2041], ["Ga", 0.8567, 0.8088, 0.1526], ["O", 0.1633, 0.111, 0.8032], ["Ge", 0.1238, 0.0653, 0.1424], ["O", 0.583, 0.1354, 0.651], ["O", 0.7727, 0.9288, 0.1032], ["Ge", 0.9143, 0.9572, 0.5704], ["O", 0.6371, 0.0547, 0.9407], ["O", 0.1538, 0.7176, 0.7176], ["O", 0.422, 0.3114, 0.601], ["Ge", 0.0851, 0.8274, 0.008], ["O", 0.0732, 0.8892, 0.8639], ["Ge", 0.3483, 0.3792, 0.7202], ["O", 0.8508, 0.509, 0.0761], ["O", 0.1124, 0.157, 0.0256], ["Ga", 0.274, 0.1809, 0.9125], ["O", 0.6898, 0.5296, 0.8649], ["Ga", 0.4875, 0.5171, 0.1733], ["O", 0.7968, 0.1951, 0.5384], ["O", 0.8205, 0.4516, 0.6966], ["O", 0.7899, 0.2089, 0.0383], ["O", 0.4292, 0.6828, 0.969], ["O", 0.1395, 0.1631, 0.5606], ["Ga", 0.3439, 0.8218, 0.9619], ["Ga", 0.6485, 0.399, 0.3466], ["Ge", 0.2083, 0.0783, 0.6595], ["Ga", 0.9866, 0.469, 0.0087], ["O", 0.1169, 0.4362, 0.104], ["Ga", 0.8077, 0.2255, 0.1929], ["O", 0.3269, 0.5164, 0.6612], ["O", 0.7861, 0.0933, 0.2768], ["Ge", 0.694, 0.1926, 0.922], ["O", 0.3615, 0.0798, 0.9826], ["O", 0.139, 0.2867, 0.3047], ["O", 0.999, 0.0869, 0.2193], ["Ge", 0.3144, 0.5628, 0.5164], ["Ga", 0.7147, 0.8402, 0.705], ["O", 0.6188, 0.0343, 0.4274], ["O", 0.075, 0.3881, 0.4956], ["Ga", 0.1276, 0.5921, 0.7978], ["O", 0.9191, 0.0638, 0.9358], ["O", 0.3555, 0.5085, 0.0927]]}, "structure_after_r2scan": {"lattice_angstrom": [[11.715, -0.232, -0.291], [-0.232, 12.005, 0.289], [-0.291, 0.289, 11.654]], "sites_fractional": [["O", 0.6334, 0.8565, 0.3059], ["O", 0.4699, 0.8807, 0.0432], ["O", 0.9635, 0.8246, 0.5765], ["O", 0.3245, 0.4497, 0.4229], ["O", 0.9957, 0.55, 0.8764], ["O", 0.7935, 0.6724, 0.2011], ["O", 0.1588, 0.9299, 0.0939], ["Ge", 0.725, 0.5583, 0.7193], ["O", 0.9634, 0.036, 0.4437], ["O", 0.9773, 0.2872, 0.6945], ["O", 0.5674, 0.0923, 0.1599], ["O", 0.9529, 0.2782, 0.1572], ["O", 0.589, 0.2843, 0.9269], ["O", 0.7806, 0.2174, 0.8], ["Ga", 0.4366, 0.3477, 0.4316], ["O", 0.0575, 0.5074, 0.6802], ["Ge", 0.0532, 0.5363, 0.527], ["Ga", 0.9466, 0.4197, 0.774], ["O", 0.5904, 0.2928, 0.4536], ["O", 0.2501, 0.5549, 0.8726], ["O", 0.3637, 0.2137, 0.403], ["Ge", 0.913, 0.0047, 0.3051], ["Ge", 0.4468, 0.1876, 0.6751], ["Ga", 0.4985, 0.0388, 0.0318], ["Ge", 0.05, 0.3656, 0.237], ["O", 0.4465, 0.465, 0.8382], ["Ga", 0.7714, 0.9662, 0.9506], ["O", 0.7254, 0.7322, 0.4554], ["O", 0.928, 0.5962, 0.4821], ["Ga", 0.64, 0.1525, 0.5108], ["Ga", 0.7325, 0.5939, 0.0197], ["Ga", 0.9586, 0.2039, 0.0055], ["O", 0.5071, 0.4201, 0.2938], ["O", 0.4385, 0.7027, 0.7531], ["Ge", 0.265, 0.2158, 0.2916], ["O", 0.9843, 0.4765, 0.2889], ["Ga", 0.8383, 0.5142, 0.2442], ["O", 0.4167, 0.6681, 0.4898], ["O", 0.7607, 0.3494, 0.2516], ["O", 0.7873, 0.9006, 0.8204], ["Ge", 0.1784, 0.853, 0.7588], ["O", 0.9625, 0.3411, 0.9222], ["Ga", 0.8612, 0.7124, 0.5386], ["O", 0.3076, 0.8879, 0.8267], ["O", 0.9634, 0.772, 0.0551], ["Ga", 0.6492, 0.8752, 0.4679], ["O", 0.6021, 0.4981, 0.0626], ["O", 0.2546, 0.3332, 0.9392], ["O", 0.7925, 0.6937, 0.6906], ["Ge", 0.3875, 0.604, 0.8499], ["Ga", 0.6368, 0.0079, 0.268], ["Ga", 0.5807, 0.4314, 0.9232], ["Ga", 0.553, 0.7501, 0.0632], ["O", 0.9418, 0.0526, 0.6843], ["O", 0.2097, 0.3311, 0.7096], ["O", 0.8996, 0.8625, 0.298], ["O", 0.5876, 0.8193, 0.6096], ["Ge", 0.0991, 0.3051, 0.6089], ["O", 0.77, 0.9314, 0.5733], ["O", 0.2296, 0.079, 0.2545], ["Ga", 0.8502, 0.1878, 0.6716], ["Ga", 0.6784, 0.6892, 0.3083], ["O", 0.3903, 0.2454, 0.7992], ["O", 0.1458, 0.9519, 0.6467], ["O", 0.2025, 0.744, 0.9938], ["O", 0.5964, 0.5581, 0.6423], ["Ga", 0.0169, 0.0321, 0.828], ["Ga", 0.5068, 0.6818, 0.6199], ["O", 0.683, 0.7323, 0.9916], ["O", 0.3454, 0.0833, 0.6397], ["O", 0.3118, 0.2854, 0.167], ["O", 0.174, 0.6126, 0.4839], ["O", 0.7201, 0.5315, 0.3437], ["Ge", 0.2648, 0.3917, 0.071], ["O", 0.5467, 0.665, 0.2037], ["Ga", 0.8564, 0.8106, 0.1546], ["O", 0.1607, 0.1128, 0.8056], ["Ge", 0.1304, 0.059, 0.1419], ["O", 0.5773, 0.1369, 0.6553], ["O", 0.7683, 0.9241, 0.0986], ["Ge", 0.9199, 0.9601, 0.5666], ["O", 0.6345, 0.0561, 0.9304], ["O", 0.1424, 0.7245, 0.7131], ["O", 0.4302, 0.325, 0.6074], ["Ge", 0.0901, 0.8282, 0.0114], ["O", 0.0689, 0.8887, 0.8622], ["Ge", 0.3527, 0.3855, 0.7225], ["O", 0.8558, 0.5112, 0.0788], ["O", 0.1172, 0.1606, 0.0284], ["Ga", 0.2724, 0.1856, 0.9159], ["O", 0.699, 0.5299, 0.8697], ["Ga", 0.4906, 0.5196, 0.1727], ["O", 0.7912, 0.1808, 0.5312], ["O", 0.8153, 0.4544, 0.693], ["O", 0.7934, 0.2016, 0.0363], ["O", 0.4286, 0.6834, 0.9739], ["O", 0.1299, 0.1746, 0.5601], ["Ga", 0.3419, 0.8161, 0.9644], ["Ga", 0.6535, 0.3901, 0.3475], ["Ge", 0.2015, 0.0879, 0.6611], ["Ga", 0.9837, 0.4665, 0.0096], ["O", 0.1175, 0.4305, 0.1084], ["Ga", 0.8024, 0.2239, 0.192], ["O", 0.3288, 0.5191, 0.6553], ["O", 0.7883, 0.0877, 0.2757], ["Ge", 0.6955, 0.1935, 0.9141], ["O", 0.3582, 0.0809, 0.9857], ["O", 0.1373, 0.2812, 0.321], ["O", 0.9923, 0.0615, 0.1925], ["Ge", 0.3129, 0.5624, 0.506], ["Ga", 0.7216, 0.8362, 0.7018], ["O", 0.6069, 0.0279, 0.4247], ["O", 0.064, 0.3952, 0.4932], ["Ga", 0.1224, 0.5966, 0.7956], ["O", 0.9195, 0.0642, 0.9361], ["O", 0.3537, 0.5054, 0.0946]]}, "run_times": ["r²SCAN and HSE06 on the channel's crystal in our DFT code (8 atoms): 8 s on 16 vCPUs (Intel Xeon).", "melt, quench and vibrations of the glass with PET-MAD, 6 runs (116 atoms): 2,116 to 2,447 s each on 4 vCPUs (AMD EPYC).", "r²SCAN relaxation of the glass in our DFT code, 6 runs (116 atoms): 174 to 456 s each on 16 vCPUs (AMD EPYC, Intel Xeon).", "levels of the glass in our DFT code, once with HSE06 and twice with dielectric-dependent PBE0, 6 runs (116 atoms): 401 to 1,393 s each on 16 vCPUs (AMD EPYC).", "melt and quench of the insulator on the channel with PET-MAD, 10 runs (288 atoms): 1,016 to 2,213 s each on 16 vCPUs (AMD EPYC).", "r²SCAN relaxation of the stack in our DFT code, 10 runs (384 atoms): 258 to 813 s each on 16 vCPUs (Intel Xeon)."]}